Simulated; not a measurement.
{"formula": "SrMn2As2", "space_group": "I4/mmm", "property": "infrared spectrum", "method": {"name": "r²SCAN, from the harmonic vibrations at Γ and the Born charges, with those charges from Berry phases, and with the electronic permittivity in HSE06", "program": "dft", "known_error": "In our tests of r²SCAN on 200 measured infrared and Raman lines of 41 crystals, half of the frequencies were within 1.6% and nine in ten within 7%, soft ones worst, but no intensity was compared with a measurement; none of those tests was on a magnet."}, "notes": ["In our tests HSE06's electronic permittivity was 5% below the measured one in MnO, and 7 to 25% below PBEsol+U's in four oxides.", "By symmetry, the optical modes are A1g + B1g + 2Eg, seen in Raman spectra alone; and 2A2u + 2Eu, seen in infrared spectra alone.", "Only a few kinds of bond are examined in naming a mode's motion, so it may also stretch others.", "The lines are at their harmonic, transverse frequencies. Stability away from Γ wasn't calculated. Intensities are areas, averaged over directions and for a mole of the formula as it's written. A relative one has the largest as 100, and is null where symmetry forbids the line. Brackets give the direction of the field that is absorbed. Only the main shares of the kinetic energy are given.", "The remaining notes are on the crystal's structure and ground state.", "r²SCAN can choose the wrong magnetic order, or give one to a crystal that really has none."], "caution": "The crystal's structure or ground state is in some doubt; see the notes after the results.", "structure": {"cell": {"a": 4.085, "c": 13.083}, "sites": [["Sr", "2a", 0, 0, 0], ["Mn", "4d", 0, 0.5, 0.25], ["As", "4e", 0, 0, 0.3651]], "relaxed_in": "r²SCAN", "starting_structure": "a calculated one from the Open Quantum Materials Database"}, "values": {"infrared_active_lines": 4, "strongest_line_cm-1": 215, "its_intensity_km_per_mol": 501, "total_intensity_km_per_mol": 977, "highest_polar_longitudinal_frequency_cm-1": 248, "lines": [{"frequency_cm-1": 74, "symmetry": "Eu (⊥ c)", "relative_intensity": 43, "raman_active": false, "kinetic_energy": "Sr 75%"}, {"frequency_cm-1": 98, "symmetry": "A2u (∥ c)", "relative_intensity": 45, "raman_active": false, "kinetic_energy": "Sr 74%, As 19%"}, {"frequency_cm-1": 113, "symmetry": "Eg", "relative_intensity": null, "raman_active": true, "kinetic_energy": "As 75%, Mn 25%"}, {"frequency_cm-1": 162, "symmetry": "B1g", "relative_intensity": null, "raman_active": true, "kinetic_energy": "Mn 100%", "motion": "stretches Mn–As"}, {"frequency_cm-1": 183, "symmetry": "A1g", "relative_intensity": null, "raman_active": true, "kinetic_energy": "As 100%"}, {"frequency_cm-1": 215, "symmetry": "Eu (⊥ c)", "relative_intensity": 100, "raman_active": false, "kinetic_energy": "Mn 55%, As 45%", "motion": "stretches Mn–As"}, {"frequency_cm-1": 229, "symmetry": "Eg", "relative_intensity": null, "raman_active": true, "kinetic_energy": "Mn 75%, As 25%", "motion": "stretches Mn–As"}, {"frequency_cm-1": 244, "symmetry": "A2u (∥ c)", "relative_intensity": 8, "raman_active": false, "kinetic_energy": "Mn 62%, As 38%", "motion": "stretches Mn–As"}]}, "ground_state": {"method": "r²SCAN", "program": "dft", "energy_above_hull_meV_per_atom": 0, "magnetic_order": "antiferromagnetic"}, "notes_on_the_results": {"notes": ["The Born charges, as means over directions and each element's atoms, are 3.15 for Sr, 0.96 for Mn and −2.53 for As. A line's dipole needn't follow from the mean Born charges, since their principal values run from 0.18 to 1.35 for Mn.", "The remaining notes are on the crystal's structure and ground state.", "Without a U, the gap in r²SCAN of a compound with moments on an open d shell can be several times too narrow."]}, "run_times": {"this_property": ["r²SCAN finite-difference Γ-point phonons with their ground state (5 atoms, 243 k-points, spin-polarised): 55 s on 16 vCPUs (AMD EPYC).", "r²SCAN single point with Berry-phase polarisation, 5 runs (5 atoms, 9×9×9 k-mesh, spin-polarised): 25 to 41 s each on 4 vCPUs (AMD EPYC), summing to 3.1 min.", "r²SCAN single point with Berry-phase polarisation, 3 runs (5 atoms, 9×9×9 k-mesh, spin-polarised): 20 to 27 s each on 16 vCPUs (AMD EPYC), summing to 68 s.", "HSE06 single point (5 atoms, 72 k-points, spin-polarised): 22 s on 16 vCPUs (AMD EPYC).", "HSE06 DFPT permittivity and Born charges with their ground state (5 atoms, 72 k-points, 864-point k-mesh for the field's response in a reduced basis, 2,048-point k-mesh for the sum of the electric susceptibility, 18-point k-mesh for the exact exchange in that response, spin-polarised): 9.2 min on 32 vCPUs (AMD EPYC).", "Together these used 5.8 vCPU-hours."]}}